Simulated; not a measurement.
{"formula": "FePS", "space_group": "P2_1/c", "property": "point defect", "of": {"defect": "Se on S's site"}, "method": {"name": "HSE06 supercell at one k-point, with the atoms held where r²SCAN left them after a search in PBEsol, and corrected for its size", "program": "VASP 6.6.1, with our DFT code for the band gap and the permittivities, and pydefect 0.10.1 for the correction", "known_error": "This sort of defect wasn't checked systematically, but donors' levels deeper than 0.1 eV were 0.3 eV from measured ones on average, and anion vacancies' 0.5 eV."}, "notes": ["Charges from +2 to −2 were calculated, in a supercell of 72 atoms whose images lie 10.5 Å apart. There, at one mean-value k-point, away from Γ, VASP relaxed 15 defect structures with PBEsol, and then, with r²SCAN, the best at each charge that the defect held. A relaxation stops, often at its first step in the second functional, once it is predicted to gain under 4 meV more in the first or 8 meV in the second, and that gain is counted. One that runs out of steps may have up to 50 meV left. The size correction (after Kumagai and Oba) uses a static permittivity of 27 to 31 by axis.", "An electron that might trap itself beside it wasn't sought. Only the nearest neighbours are listed, so longer bonds may be left out.", "HSE06 may make the gap of a non-magnetic compound of Fe far too wide, as it does pyrite's by over 1 eV, so levels may lie nearer one edge or both than is given."], "caution": "Some of these results are doubtful; see the notes after them.", "structure": {"cell": {"a": 5.5, "b": 5.489, "c": 5.544, "beta": 111.11}, "sites": [["Fe", "4e", 0.2235, 0.0008, 0.2075], ["P", "4e", 0.3524, 0.6264, 0.1266], ["S", "4e", 0.1596, 0.1255, 0.8162]], "relaxed_in": "r²SCAN", "starting_structure": "a calculated one from the Materials Project"}, "values": {"host_band_gap_eV": 1.2, "stable_charges": null, "transition_levels": null}, "ground_state": {"method": "r²SCAN", "program": "our DFT code", "energy_above_hull_meV_per_atom": 37, "magnetic_order": "none"}, "notes_on_the_results": {"notes": ["VASP then ran HSE06 on two of the defect's structures and on the perfect cell, with the atoms held. Those are the states that were stable in r²SCAN or might become so, and the hybrid hasn't tested any other charge. The valence-band top is the perfect cell's highest level, moved by r²SCAN's step from its k-point to the true top, and the gap of 1.2 eV is HSE06's by our DFT code.", "A charge of +1 isn't counted, since its last carriers may belong to the host, and stay near the defect only in so small a cell. But it may be a real state of the defect.", "As the Fermi level rises through the gap, the defect's charge seems to go from +1 to 0. (+1/0) isn't settled: at a charge of 0, a further electron may well be held like the one before it, but this method can't show by how much. It isn't known whether the defect can turn negative.", "Counting from the valence-band top, the study from r²SCAN's energies, in the same gap, has no level in the gap.", "At a charge of +1, with one unpaired electron, it has 3 Fe at 2.23 to 2.28 Å and 1 P at 2.30 Å, where S had 3 Fe at 2.19 Å and 1 P at 2.22 Å.", "At a charge of +1, HSE06 leaves a force of 1.6 eV/Å, net of any in the perfect cell, on an atom, so that state might gain up to some tenths of an eV by relaxing.", "At a charge of +1 the host's own atoms have taken moments in the hybrid, which the runs without spin lack. That can make it far too stable, so these levels and energies can't be trusted.", "These further numbers aren't settled. By HSE06's own states, at +1 and 0, (+1/0) lies 1.62 eV inside the conduction band.", "The remaining notes are on the crystal's structure and ground state.", "The crystal lies 37 meV per atom above another structure of this formula, one from our own calculations in space group P2_1/c too but with its atoms arranged differently.", "At its size, the gap in r²SCAN is typically 20 to 40% too narrow, by our tests, and can be under half the real one."]}, "run_times": {"this_property": ["Our DFT code, r²SCAN single point (12 atoms, 72 k-points): 7 s on 4 vCPUs (AMD EPYC).", "Our DFT code, HSE06 single point with band energies (12 atoms, 96 k-points, bands at 4 k-points): 2.2 min on 16 vCPUs (AMD EPYC).", "Our DFT code, r²SCAN single point with band energies (12 atoms, 144 k-points, bands at 4 k-points): 12 s on 4 vCPUs (AMD EPYC).", "Our DFT code, r²SCAN DFPT Γ-point phonons, permittivity and Born charges with their ground state (12 atoms, 150 k-points, further k-points of its own for the field's response): 37 s on 16 vCPUs (AMD EPYC).", "pydefect, finite-size charge corrections, 14 runs: 2 to 3 s each on 4 vCPUs (AMD EPYC), summing to 37 s.", "Its runs, timed or not, include those on the perfect crystal, and the semilocal search for the defect's structures."]}}